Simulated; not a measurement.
{"formula": "CaAgIn6", "space_group": "Cmmm", "property": "electric field gradients and quadrupole couplings", "method": {"name": "r²SCAN", "program": "dft", "known_error": "In our tests on 74 crystals, 83 quadrupole couplings of various elements lay typically 10% from the measured ones, and within 25% four times in five, though small ones can be far off."}, "notes": ["The gradients are for atoms at rest. Vzz is the tensor's principal value of largest size. A coupling is the size of eQVzz/h, for the isotope's tabulated quadrupole moment Q (Stone, IAEA, INDC(NDS)-0833, 2021). A site's number counts its element's sites in the structure's order.", "Spin–orbit coupling is left out, which can move the gradients at and beside In. In our tests it moved some heavy elements' by next to nothing, and Bi's in Bi₂Se₃ by over half."], "caution": "Some of these results are doubtful; see the notes after them.", "values": {"sites": {"Ca": {"Vzz_1e21_V_per_m2": -0.64, "asymmetry": 0.84, "isotope": "43Ca", "quadrupole_coupling_size_MHz": 0.63, "highest_NQR_line_MHz": 0.125}, "Ag": {"Vzz_1e21_V_per_m2": 5.98, "asymmetry": 0.29}, "In1": {"Vzz_1e21_V_per_m2": 9.16, "asymmetry": 0.74, "Vzz_axis": "at 69° to its shortest bond (to In)", "isotope": "115In", "quadrupole_coupling_size_MHz": 171, "highest_NQR_line_MHz": 27.2}, "In2": {"Vzz_1e21_V_per_m2": 11.9, "asymmetry": 0.07, "Vzz_axis": "along b", "isotope": "115In", "quadrupole_coupling_size_MHz": 223, "highest_NQR_line_MHz": 37.1}, "In3": {"Vzz_1e21_V_per_m2": -7.81, "asymmetry": 0.15, "Vzz_axis": "along c", "isotope": "115In", "quadrupole_coupling_size_MHz": 146, "highest_NQR_line_MHz": 24.3}}}, "structure": {"cell": {"a": 7.605, "b": 10.848, "c": 4.888}, "sites": [["Ca", "2a", 0, 0, 0], ["Ag", "2b", 0.5, 0, 0], ["In", "4e", 0.25, 0.25, 0], ["In", "4h", 0.3001, 0, 0.5], ["In", "4j", 0, 0.212, 0.5]], "relaxed_in": "r²SCAN", "starting_structure": "a calculated one from the Alexandria database"}, "ground_state": {"method": "r²SCAN", "program": "dft", "energy_above_hull_meV_per_atom": 82, "magnetic_order": "none"}, "notes_on_the_results": {"notes": ["By Löwdin's projections, In1's p orbital along the axis of Vzz holds 0.57 electrons, and the two across it 0.65 each on average; In2's p orbital along the axis of Vzz holds 0.53 electrons, and the two across it 0.75 each on average; In3's p orbital along the axis of Vzz holds 0.70 electrons, and the two across it 0.58 each on average. These counts move charge from anions to cations, so they compare only between sites with like neighbours, and to about 0.03 electron. In our tests such counts followed large changes of a gradient, but not always those of about 10%.", "At Ca and Ag, a coarser mesh of k-points may change the gradient by up to a quarter, or by 0.04 × 10²¹ V/m² where it is small.", "Where the asymmetry is near 1, Vzz's sign and axis say little."]}, "run_times": {"this_property": ["r²SCAN single point with electric field gradients, 2 runs (8 atoms): 8 s (924 k-points) and 32 s (2,112 k-points) on 16 vCPUs.", "r²SCAN single point (8 atoms, 480 k-points): 61 s on 4 vCPUs (Intel Xeon).", "Together these used 15 vCPU-minutes."]}}